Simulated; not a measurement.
{"formula": "MnGaRhO6", "space_group": "P4_2nm", "property": "magnetic ground state among collinear orders", "method": {"name": "r²SCAN+U (U = 1.7 eV on Mn)", "program": "dft", "known_error": "On oxides and halides with a U in our tests, it told rightly whether a magnet has a net moment or is an antiferromagnet in 158 of 184, missed measured ordered moments by 0.3 μB on average, and gave an order to 10 of 11 that really have none. Its competing phases and elements may have used one too. Put on one zero, their energies agreed within 0.13 meV per atom in nine of ten, but about one magnetic run in fifty ended in another state."}, "notes": ["The moments are spins alone, and a site's is that within a sphere whose radius is about 0.4 of its atom's shortest bond. That holds only a third to three quarters of a 4d or 5d ion's spin.", "A label such as O1 counts that element's sites, in the structure's order.", "The polarisation is averaged over about 0.1 eV."], "caution": "Some of these results are doubtful; see the notes after them.", "structure": {"cell": {"a": 4.468, "c": 8.934}, "sites": [["Mn", "2a", 0, 0, 0], ["Ga", "2a", 0, 0, 0.3317], ["Rh", "2a", 0, 0, 0.6653], ["O", "4c", 0.1902, 0.1902, 0.8372], ["O", "4c", 0.1938, 0.1938, 0.1624], ["O", "4c", 0.1987, 0.1987, 0.4981]], "relaxed_in": "r²SCAN+U (U = 1.7 eV on Mn)", "starting_structure": "a calculated one from the Alexandria database"}, "values": {"magnetic_order": "ferrimagnetic", "kind_of_order_is_decided_in_this_method": true, "net_moment_μB_per_formula_unit": 1.0, "magnetisation_T": 0.13, "site_moments_μB": {"Mn": 2.6, "Rh": -0.8, "O1": -0.17, "O2": -0.13, "O3": -0.17}, "spin_polarisation_at_fermi_level_percent": 56, "whole_band_gap_of_the_insulating_spin_eV": 1.67, "list_of_orders": [{"order": "the ground state's order (spins opposed in all of the Mn–Rh pairs at 2.98 Å, all at 3.50 Å and none of the Mn–Mn pairs at 4.47 Å)", "energy_meV_per_magnetic_atom": -111}, {"order": "spins opposed in all of the Mn–Rh pairs at 2.98 Å, half at 3.50 Å and all of the Mn–Mn pairs at 4.47 Å", "energy_meV_per_magnetic_atom": -80}, {"order": "spins opposed in all of the Mn–Rh pairs at 2.98 Å, half at 3.50 Å and half of the Mn–Mn pairs at 4.47 Å", "energy_meV_per_magnetic_atom": -79}, {"order": "parallel spins", "energy_meV_per_magnetic_atom": 0}]}, "ground_state": {"method": "r²SCAN+U", "program": "dft", "energy_above_hull_meV_per_atom": 53}, "notes_on_the_results": {"notes": ["By their coarse meshes of k-points, the list's energies can be several meV off.", "Spins are opposed in all of the Mn–Rh pairs at 2.99 Å and in all at 3.49 Å.", "This is the lowest state found from 21 collinear starts. The list's distances and energies, per Mn or Rh atom, are from rougher runs with fewer k-points, on the structure relaxed from parallel spins. With the two compared states relaxed and with the full k-points, this state lies 113 meV per Mn or Rh atom below parallel spins. The list leaves out further states, from −71 up.", "The electrons with a U may settle in several states, and this is the lowest that a search found in this cell.", "It is a half-metal, with its gap in the minority spin. The polarisation's average reaches an edge of that gap, so the polarisation isn't a half-metal's 100% in the other spin, and the crystal may only be near one.", "The crystal comes out as a metal with its U, which suits insulators: a U favours moments, and an order of charges or orbitals that would open a gap can be missed.", "The ground state leaves out spin–orbit coupling, which is strong on Rh, and can change or remove the moments, and with them the order and any gap."]}}